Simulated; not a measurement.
{"formula": "NH4BAsO4F", "space_group": "Cc", "property": "large polarons", "method": {"name": "r²SCAN+rVV10, by Fröhlich's model and Feynman's solution of it, from the band masses, the Born charges and the vibrations at Γ, with the response to a field in r²SCAN", "program": "dft", "known_error": "In our tests on six simple semiconductors and halides, the electrons' coupling lay within 20% of the value that follows from measurements in five (listed by Devreese, arXiv:cond-mat/0004497) and was half of it in CuCl (whose measured phonon we took from memory), and holes, edges of d or f bands and compounds of Pb, Bi or Po weren't tested."}, "notes": ["Spin–orbit coupling is left out. Where an edge is made of the levels of As, other than s levels, it can change that carrier's mass severalfold, and the other values change with the mass.", "Masses are in electron masses, at the polar phonons' energy from each band edge, and α is the Fröhlich coupling. The model leaves out short-range forces, which can trap a carrier whatever its α.", "Here k is in the reciprocal vectors of the cell that is given.", "The remaining notes are on the crystal's structure and ground state.", "The gap in r²SCAN+rVV10 is typically 20 to 30% too narrow, by our tests."], "values": {"electron_frohlich_coupling": 2.44, "electron_polaron_binding_meV": 190, "electron_polaron_mass_m_e": 1.0, "hole_frohlich_coupling": null, "hole_polaron_binding_meV": null, "hole_polaron_mass_m_e": null, "mean_longitudinal_polar_phonon_meV": 76}, "structure": {"cell": {"a": 4.404, "b": 8.079, "c": 12.468, "beta": 90.14}, "sites": [["N", "4a", 0, 0.1487, 0], ["H", "4a", 0.013, 0.2666, 0.032], ["H", "4a", 0.198, 0.0863, 0.0164], ["H", "4a", 0.3227, 0.4144, 0.5357], ["H", "4a", 0.4634, 0.3455, 0.4193], ["B", "4a", 0.3899, 0.3399, 0.8052], ["As", "4a", 0.397, 0.0174, 0.7223], ["O", "4a", 0.0164, 0.4695, 0.0975], ["O", "4a", 0.1179, 0.1286, 0.2226], ["O", "4a", 0.1658, 0.4736, 0.8169], ["O", "4a", 0.2236, 0.1896, 0.7729], ["F", "4a", 0.0249, 0.1777, 0.4064]], "relaxed_in": "r²SCAN+rVV10", "starting_structure": "a calculated one from the Materials Project"}, "ground_state": {"method": "r²SCAN+rVV10", "program": "dft", "energy_above_hull_meV_per_atom": 20, "magnetic_order": "none"}, "notes_on_the_results": {"notes": ["ε∞ is 2.52 and ε₀ is 5.51, and 1/ε∞ − 1/ε₀, as a mean over directions, is 0.214. The longitudinal polar modes that screen most lie between 32 and 138 meV. One mean stands for them only roughly.", "Electrons, at Γ: the conductivity mass is 0.64, and α uses ⟨√m⟩² = 0.64. Summed over the polar modes, α is 2.44, and with a mean phonon of 76 meV the length √(ħ/2mω) is 8.9 Å. The polaron is bound by 190 meV, and its mass is 1.0.", "Holes, at Γ: the conductivity mass is 9.1, and α uses ⟨√m⟩² = 9.8. Summed over the polar modes, α is 9.56, and with a mean phonon of 76 meV the length √(ħ/2mω) is 2.3 Å. The polaron is bound by 954 meV, and its mass is 970. The polaron's binding and mass are unsure, since so strongly coupled a carrier may well trap itself and hop, which a large polaron's model doesn't describe. None of these numbers for the holes counts as a value, since in r²SCAN+rVV10 another valley at a point near k = (0.31, 0.46, 0.23), or a flat stretch of the band, lies within 0.05 eV of their edge, and the model leaves that out."]}, "run_times": {"this_property": ["r²SCAN+rVV10 finite-difference Γ-point phonons with their ground state (24 atoms, 50 k-points): 6.4 min on 16 vCPUs (Intel Xeon).", "r²SCAN DFPT permittivity and Born charges with their ground state (24 atoms, 50 k-points, further k-points of its own for the field's response): 19 s on 16 vCPUs (AMD EPYC).", "r²SCAN+rVV10 single point with band energies, 4 runs (24 atoms, 50 k-points): from 9 s (bands at 21 k-points) to 21 s (bands at 105 k-points) on 16 vCPUs (Intel Xeon), summing to 52 s.", "Together these used 2.0 vCPU-hours."]}}